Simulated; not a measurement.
{"fragment": "I", "formula": "I", "covered_by": "Me-amd*, 4 in the cell, or 2.5 a nm²", "abbreviations": {"Me-amd": "N,N'-dimethylacetamidinate, C4H9N2"}, "face": "Ir(111)", "about": "Part of a network of reactions for the thermal atomic layer deposition of Ir on itself. The slab was cut from the crystal at rev-vdW-DF2's lattice (a = 3.859 Å), and is 11.1 Å thick, with its lowest 67% of atoms held. In rev-vdW-DF2's tests of this slab with Cl, CO and an adatom, a finer k-mesh than the energies' moved an energy of adsorption by up to 0.02 eV (1.0%), a wider cell (where the site was the same) by 0.05 eV (2.3%), and more held layers by 0.06 eV (2.9%), where the percentages are of those energies' mean size.", "method": "Plane-wave PAW DFT in our DFT code. rev-vdW-DF2 made the structures and vibrations, from starts that learned potentials proposed, and r²SCAN+rVV10, optB88-vdW and RPBE are single points on those structures. optB88-vdW is close kin to rev-vdW-DF2, so their agreement shows little. RPBE has no dispersion, so it binds large fragments too weakly, to the slab and to each other. A star marks what is adsorbed. Energies are electronic, with no zero-point energy unless they say so. PET-MAD ran with D3 dispersion. The slab is Ir150, with its lowest 100 atoms held, in a cell of 1.61 nm² by 30 Å, with a dipole correction. Its k-mesh is 2×2 shifted for structures and 3×3 shifted for energies, which are extrapolated from a Gaussian smearing of 0.2 eV. Each energy had a search for lower electronic states. rev-vdW-DF2's also tested for a magnet, and the other methods have spin only where it found one. In a bond or a structure the slab's atoms are marked (s) and the layer's (l), and z is from the slab's highest atom under the layer alone. Atoms count as bonded within 1.22 times the sum of their covalent radii plus 0.1 Å, and hollows of different stacking aren't told apart. Wavenumbers are with the slab held still, so by the reduced mass the stretch of a bond to one of its atoms is too low, by up to about half where that atom is much the lighter. The layer is held still too, so the stretch of a heavy atom's bond to one of its light atoms can be several times too low. The layer's copies are spectators, and whatever the equation names is added to them. Every structure has that same count, which stay whole on the slab but are arranged anew, and its energy is taken against the layer alone, as its own search arranged it, which needn't be the lowest way. What is added can squeeze the spectators into the rest of a small cell, which can cost more than on a wide face at this coverage. Only a metal atom that is added, bare or in a complex, may bond to spectators, and not if one of its ligands is their like. Any other bond to one counts as another species, and so as another step. Whether such a layer would form, or last at a process's temperature, isn't tested here.", "the_layer_alone_in_rev-vdW-DF2": {"copies_by_their_bonds": {"N to 1 Ir (×2)": 4}}, "known_errors": ["Against 9 binding energies of H, O and small molecules on Ru, Rh and Ir, derived from measurements, the mean absolute error was 0.33 eV (29% of the mean size) in rev-vdW-DF2, 0.49 (43%) in r²SCAN+rVV10, 0.33 (29%) in optB88-vdW and 0.29 (25%) in RPBE. In rev-vdW-DF2, all of them were too strong. RPBE's error is mostly that of NH₃ and two alkanes, which it binds too weakly or not at all. In rev-vdW-DF2, 7 differences between them of over 0.2 eV (0.61 on average) were 25% off, and 100% had the right sign. So rev-vdW-DF2 missed our pass mark (0.2 eV and 25%, with differences under 50% off and 85% right in sign). Trends between faces are barely tested. No measured case had a halogen, a precursor or a large ligand, or was on Mo or a compound.", "That check is of clean faces. Among spectators only two values were checked, water's binding among O on Ru and CO's barrier to burning among O on Rh (with 0.44 of a layer, against the measured 0.5), and the mean absolute error was 0.18 eV (20% of the mean size) in rev-vdW-DF2, 0.33 (37%) in r²SCAN+rVV10, 0.18 (21%) in optB88-vdW and 0.27 (30%) in RPBE. These are too few for a pass.", "A lower arrangement may exist. A fragment that is no step's reactant has seldom had such a start.", "Of 161 random states and tops on covered faces, a search twice as long from another seed found one lower by over 0.1 eV for 29 (18%), by 1.12 eV at most, and only a higher one for 25. It found one for 1 of the 2 that had none.", "In 14 random cases with no spin in the narrower cells, VASP's r²SCAN+rVV10 gave the saddles' heights over their two ends within 0.008 eV of this program's on average (1.0% of their mean size), and 0.04 eV at worst."], "search": "The learned potential PET-MAD relaxed 73 starts, and then 32 changes to the lowest. Another learned potential relaxed the lowest again. DFT relaxed 4 of the proposed structures.", "reaction": "I(g) → I*", "its_energy_eV": {"covered": {"rev-vdW-DF2": -2.98, "r²SCAN+rVV10": -3.17, "optB88-vdW": -2.93, "RPBE": -2.15, "range": "1.02 eV, 36% of their mean size (0.24 eV without RPBE)", "signs": "agree"}, "clean": {"rev-vdW-DF2": -3.13, "r²SCAN+rVV10": -3.35, "optB88-vdW": -3.02, "RPBE": -2.37}}, "rise_from_the_clean_face_eV": {"rev-vdW-DF2": 0.15, "r²SCAN+rVV10": 0.18, "optB88-vdW": 0.09, "RPBE": 0.22, "range": "0.13 eV, 81% of their mean size (0.09 eV without RPBE)", "signs": "agree"}, "in_rev-vdW-DF2": {"bonded": "I to 3 Ir", "bonded_on_the_clean_face": "I to 3 Ir", "bonds_to_the_slab_Å": {"I1–Ir(s)": [2.74, 2.8, 2.92]}, "bader_charge_e": -0.11, "work_function_eV": {"the_layer_alone": 3.1, "with_it": 3.08}, "wavenumbers_cm-1": "39 69 107", "to_the_nearest_spectators_Å": ["I1–H(l) 3.29", "I1–N(l) 3.40", "I1–C(l) 3.78"], "structure_Å": "I1 0.00 0.00 2.20; Ir(s) -0.06 -1.79 -0.11; Ir(s) -1.44 0.66 -0.11; Ir(s) 1.32 0.62 -0.13; H(l) 2.18 -2.47 2.25; N(l) -2.97 -1.66 2.04; C(l) 3.30 1.78 2.69"}, "notes": ["Some of the clean face's values are from a cell of another width."], "run_times": ["a search for a fragment's layers with the learned potential PET-MAD (270 atoms): 10,262 s on 16 vCPUs (AMD EPYC).", "anneals by molecular dynamics, and relaxations with a learned potential, and not DFT (210 atoms): 48 s on one shared H100.", "relaxations with a learned potential, and not DFT, 2 runs (210 to 211 atoms): 1 to 2 s each on one shared H100.", "rev-vdW-DF2 relaxation of a slab in our DFT code, 8 runs (210 to 211 atoms): 402 to 779 s each on 16 vCPUs (AMD EPYC, Intel Xeon).", "rev-vdW-DF2 single point on a slab in our DFT code, with a search for lower electronic states, 3 runs (210 to 211 atoms): 898 to 1,086 s each on 32 vCPUs (AMD EPYC, Intel Xeon).", "a search for a fragment's poses with the learned potential PET-MAD (151 atoms): 91 s on 16 vCPUs (Intel Xeon).", "a search for a fragment's poses among spectators with the learned potential PET-MAD (211 atoms): 1,115 s on 16 vCPUs (AMD EPYC).", "r²SCAN+rVV10 single point on a slab in our DFT code, with a search for lower electronic states, 2 runs (210 to 211 atoms): 487 to 612 s each on 32 vCPUs (AMD EPYC, Intel Xeon).", "optB88-vdW single point on a slab in our DFT code, with a search for lower electronic states, 2 runs (210 to 211 atoms): 131 to 194 s each on 32 vCPUs (AMD EPYC, Intel Xeon).", "RPBE single point on a slab in our DFT code, with a search for lower electronic states, 2 runs (210 to 211 atoms): 114 to 217 s each on 32 vCPUs (AMD EPYC, Intel Xeon).", "rev-vdW-DF2 single point on a slab in our DFT code, with a search for lower electronic states (210 atoms): 254 s on 16 vCPUs (Intel Xeon).", "rev-vdW-DF2 force constants of an adsorbate by finite differences in our DFT code (211 atoms): 1,313 s on 16 vCPUs (Intel Xeon)."]}